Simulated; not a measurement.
{"formula": "CsNpO4", "space_group": "P4/mmm", "property": "effective masses", "method": {"name": "r²SCAN without spin–orbit coupling or phonons, as the bare bands' conductivity masses, averaged over each edge's carriers at 300 K", "program": "The DFT code and BoltzTraP2 26.3.1"}, "notes": ["A carrier's mass is the harmonic mean over directions.", "The distance to the next band is the least at one k-point, among the states within 0.1 eV of the edge.", "Values are capped at 50 mₑ. A heavier mass is only rough, and the interpolation's noise can make it far too light.", "In reality an actinide's 5f bands are much changed by spin–orbit coupling and by correlation, which are left out, so the figures for any edge that is made of them are only a rough guide.", "The remaining notes are on the crystal's structure and ground state.", "Where empty 5f levels set the gap, that in r²SCAN can be far narrower than a hybrid functional's, and we haven't tested it against measurement.", "With spin–orbit coupling a gap in r²SCAN is usually too narrow, so it needn't be nearer the real one than the gap without."], "caution": "Some of these results are doubtful; see the notes after them.", "structure": {"cell": {"a": 4.209, "c": 6.45}, "sites": [["Cs", "1a", 0, 0, 0], ["Np", "1d", 0.5, 0.5, 0.5], ["O", "2e", 0, 0.5, 0.5], ["O", "2h", 0.5, 0.5, 0.217]], "relaxed_in": "r²SCAN", "starting_structure": "a calculated one from the Alexandria database"}, "values": {"electron_mass_mₑ": 13, "electron_masses_by_direction_mₑ": {"in the ab plane": 8.8, "along c": "over 50"}, "electron_density_of_states_mass_mₑ": 16, "effective_density_of_conduction_states_at_300_K_per_cm3": 1.6e+21, "conduction_bottom_at": "A", "distance_to_the_next_conduction_band_eV": 0.0, "hole_mass_mₑ": 2.2, "hole_masses_by_direction_mₑ": {"in the ab plane": 3.1, "along c": 1.4}, "hole_density_of_states_mass_mₑ": 2.3, "effective_density_of_valence_states_at_300_K_per_cm3": 9e+19, "valence_top_at": "Γ", "distance_to_the_next_valence_band_eV": 0.22}, "ground_state": {"method": "r²SCAN", "program": "dft", "energy_above_hull_meV_per_atom": 26, "magnetic_order": "none"}, "notes_on_the_results": {"notes": ["Electrons, whose edge lies at A: 8.79 mₑ in the ab plane and 230 along c, with a harmonic mean of 12.9. Their density-of-states mass, with all bands and valleys, is 15.8 mₑ. At the edge's own wavevector, the next band lies 0.02 eV higher. Among the states within 0.1 eV of the edge, that vertical distance falls to zero.", "The remaining notes are on the crystal's structure and ground state.", "The crystal lies 26 meV per atom above another structure of this formula, one built by analogy with a form of BaNpO₄, in space group P2_1/c."], "on_the_method": {"known_error": "We have no test on bands as narrow as its electrons', whose masses depend strongly on the functional, and whose real carriers often hop as small polarons."}}, "run_times": {"this_property": ["r²SCAN single point with band energies, 6 runs (6 atoms, 72 k-points): from 6 s (bands at 1 k-point) to 23 s (bands at 320 k-points) on 4 vCPUs (Intel Xeon), summing to 1.7 min.", "BoltzTraP2, band interpolation and Boltzmann transport (6 atoms, 7 bands, 365 irreducible k-points): 6 s on 4 vCPUs (Intel Xeon).", "Together these used 7.3 vCPU-minutes."]}}